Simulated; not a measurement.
{"formula": "MgSn2F6", "space_group": "P2_1/c", "property": "Seebeck coefficient against doping and temperature", "of": {"carriers": "holes"}, "method": {"name": "Boltzmann equation at a constant relaxation time, on HSE06's bands with spin–orbit coupling, as our own script fitted them to its levels and r²SCAN's", "program": "The DFT code and BoltzTraP2 26.3.1", "known_error": "In our only tests with gaps over 1 eV in r²SCAN, on three oxides and TiCoSb, whose gaps reach 2.2 eV, it fell short of all 14 measured coefficients, typically by a third."}, "notes": ["BoltzTraP2 interpolated the bands from 247 k-points that symmetry leaves distinct, and misses further points near the edges by about 1 meV.", "Each mass is that of one parabolic band with as many holes and the same conductivity or Seebeck coefficient.", "The values without an axis are for grains of all orientations side by side. In so low a symmetry the axes are the conductivity's principal ones, which are found anew at each doping and temperature.", "While one sign of carrier conducts, the coefficient depends on how the relaxation time changes with energy, and not on its length. The second set of values has scattering in proportion to the density of states, which in doped crystals missed measurements by more, nearly always falling short, and sometimes had the wrong sign.", "Doping only moves the Fermi level in the static crystal's bands, which is crude at 10²¹ per cm³. Phonon drag and polarons are left out, and whether the crystal can be so doped or so heated isn't calculated.", "The remaining notes are on the crystal's structure and ground state.", "The gap of a halide in r²SCAN is typically 25 to 35% too narrow, by our tests."], "caution": "Some of these results are doubtful; see the notes after them.", "structure": {"cell": {"a": 5.533, "b": 7.756, "c": 9.393, "beta": 124.01}, "sites": [["Mg", "2a", 0, 0, 0], ["Sn", "4e", 0.2648, 0.1197, 0.7411], ["F", "4e", 0.1799, 0.1169, 0.2239], ["F", "4e", 0.2978, 0.6848, 0.6088], ["F", "4e", 0.2715, 0.1313, 0.9657]], "relaxed_in": "r²SCAN", "starting_structure": "a calculated one from the Alexandria database"}, "values": {"net_doping_per_cm3": [1e+18, 1e+19, 1e+20, 1e+21], "seebeck_coefficient_microvolt_per_K": {"300 K": [732, 534, 338, 158], "600 K": [798, 600, 402, 204], "900 K": [817, 619, 420, 219]}, "seebeck_coefficient_with_scattering_by_density_of_states_microvolt_per_K": {"300 K": [655, 457, 263, 103], "600 K": [778, 580, 384, 202], "900 K": [838, 640, 442, 251]}, "seebeck_coefficient_by_axis_microvolt_per_K": {"best conducting": {"300 K": [745, 546, 350, 168], "600 K": [801, 603, 404, 205], "900 K": [815, 617, 418, 216]}, "second": {"300 K": [691, 493, 297, 116], "600 K": [784, 586, 388, 199], "900 K": [826, 628, 430, 235]}, "third": {"300 K": [686, 488, 291, 109], "600 K": [784, 585, 388, 200], "900 K": [828, 630, 432, 237]}}, "conductivity_over_relaxation_time_1e18_per_ohm_m_s": {"300 K": [0.0086, 0.086, 0.84, 7.4], "600 K": [0.0061, 0.061, 0.6, 5.6], "900 K": [0.0049, 0.048, 0.48, 4.5]}, "conductivity_over_relaxation_time_by_axis_1e18_per_ohm_m_s": {"best conducting": {"300 K": [0.02, 0.2, 2.0, 18], "600 K": [0.015, 0.15, 1.5, 14], "900 K": [0.012, 0.12, 1.2, 11]}, "second": {"300 K": [0.004, 0.04, 0.38, 2.7], "600 K": [0.0022, 0.022, 0.21, 1.9], "900 K": [0.0017, 0.017, 0.17, 1.6]}, "third": {"300 K": [0.002, 0.02, 0.19, 1.3], "600 K": [0.0011, 0.011, 0.1, 0.9], "900 K": [0.00084, 0.0084, 0.083, 0.78]}}, "fermi_level_below_the_valence_band_top_eV": {"300 K": [-0.16, -0.1, -0.03, 0.04], "600 K": [-0.37, -0.26, -0.14, -0.01], "900 K": [-0.61, -0.43, -0.25, -0.06]}, "conductivity_mass_in_electron_masses": {"300 K": [3.3, 3.3, 3.3, 3.8], "600 K": [4.6, 4.6, 4.7, 5.0], "900 K": [5.8, 5.8, 5.8, 6.2]}, "seebeck_mass_in_electron_masses": {"300 K": [6.3, 6.3, 6.4, 6.6], "600 K": [5.3, 5.3, 5.3, 5.0], "900 K": [4.1, 4.1, 4.1, 3.8]}, "highest_power_factor_over_relaxation_time_1e10_W_per_m_K2_s": {"300 K": 18, "600 K": 23, "900 K": 22}, "doping_at_that_power_factor_per_cm3": {"300 K": 9e+20, "600 K": 1e+21, "900 K": 1e+21}, "seebeck_coefficient_at_that_power_factor_microvolt_per_K": {"300 K": 166, "600 K": 204, "900 K": 219}, "gap_of_these_bands_eV": 5.18}, "ground_state": {"method": "r²SCAN", "program": "dft", "energy_above_hull_meV_per_atom": 27, "magnetic_order": "none"}, "notes_on_the_results": {"notes": ["The bands are r²SCAN's, corrected by a fit to HSE06's own levels at 36 k-points. Near the edges the fit misses a point that is left out of it by about 1 meV, on average.", "The bands have a gap of 5.18 eV, against a gap of 4.49 eV in r²SCAN with spin–orbit coupling.", "Within 0.3 eV of their top, the valence bands have maxima at the zone-boundary point k = (0, 0.5, 0) (one valley, shared by 2 bands). Here k is in the reciprocal axes of the conventional cell. Valleys with a barrier of under 15 meV between them count as one.", "The highest power factor is sought among the dopings of 10¹⁷ to 10²¹ per cm³ that give the coefficient the carriers' own sign, and leave the Fermi level within 0.5 eV of the gap. At 600 and 900 K it is still rising at one of those limits.", "The remaining notes are on the crystal's structure and ground state.", "An estimate puts this formula's other structure higher. It rests on a stored DFT result in the DFT code's r²SCAN+rVV10, shifted by a fit to the scale of the DFT code's r²SCAN. Only the shift depends on a structure that a learned potential relaxed."]}, "run_times": {"this_property": ["r²SCAN+SOC single point with band energies, 7 runs (18 atoms, 36 k-points): from 9 s (bands at 9 k-points) to 57 s (bands at 71 k-points) on 16 vCPUs, summing to 3.3 min.", "Gaussian-process model of a hybrid's correction to the bands, 3 runs: 1 to 2 s each on 4 vCPUs (AMD EPYC), summing to 4 s.", "HSE06+SOC single point with band energies, 3 runs (18 atoms, 12 k-points, light settings): from 53 s (bands at 9 k-points) to 3.2 min (bands at 12 k-points) on 32 vCPUs, summing to 5.1 min.", "BoltzTraP2, band interpolation and Boltzmann transport (18 atoms, 8 bands, 247 irreducible k-points): 4 s on 4 vCPUs (AMD EPYC).", "BoltzTraP2, band interpolation and search for valleys (18 atoms, 8 bands, 247 irreducible k-points): 2 s on 4 vCPUs (AMD EPYC).", "Together these used 3.6 vCPU-hours."]}}